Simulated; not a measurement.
{"step": "CH3CH2I* → C2H5* + I*", "covered_by": "F*, 12 in the cell, or 11.6 a nm²", "face": "Ir(111)", "about": "Part of a network of reactions for the thermal atomic layer deposition of Ir on itself. The slab was cut from the crystal at rev-vdW-DF2's lattice (a = 3.859 Å), and is 11.1 Å thick, with its lowest 67% of atoms held. In rev-vdW-DF2's tests of this slab with Cl, CO and an adatom, a finer k-mesh than the energies' moved an energy of adsorption by up to 0.02 eV (1.0%), a wider cell (where the site was the same) by 0.05 eV (2.3%), and more held layers by 0.06 eV (2.9%), where the percentages are of those energies' mean size.", "method": "Plane-wave PAW DFT in our DFT code. rev-vdW-DF2 made the structures and vibrations, from starts that learned potentials proposed, and r²SCAN+rVV10, optB88-vdW and RPBE are single points on those structures. optB88-vdW is close kin to rev-vdW-DF2, so their agreement shows little. RPBE has no dispersion, so it binds large fragments too weakly, to the slab and to each other. A star marks what is adsorbed. Energies are electronic, with no zero-point energy unless they say so. PET-MAD ran with D3 dispersion. The slab is Ir96, with its lowest 64 atoms held, in a cell of 1.03 nm² by 30 Å, with a dipole correction. Its k-mesh is 2×2 shifted for structures and 3×3 shifted for energies, which are extrapolated from a Gaussian smearing of 0.2 eV. Each energy had a search for lower electronic states. rev-vdW-DF2's also tested for a magnet, and the other methods have spin only where it found one. In a bond or a structure the slab's atoms are marked (s) and the layer's (l), and z is from the slab's highest atom under the layer alone. Atoms count as bonded within 1.22 times the sum of their covalent radii plus 0.1 Å, and hollows of different stacking aren't told apart. Wavenumbers are with the slab held still, so by the reduced mass the stretch of a bond to one of its atoms is too low, by up to about half where that atom is much the lighter. The layer is held still too, so the stretch of a heavy atom's bond to one of its light atoms can be several times too low. The layer's copies are spectators, and whatever the equation names is added to them. Every structure has that same count, which stay whole on the slab but are arranged anew, and its energy is taken against the layer alone, as its own search arranged it, which needn't be the lowest way. What is added can squeeze the spectators into the rest of a small cell, which can cost more than on a wide face at this coverage. Only a metal atom that is added, bare or in a complex, may bond to spectators, and not if one of its ligands is their like. Any other bond to one counts as another species, and so as another step. Whether such a layer would form, or last at a process's temperature, isn't tested here. Each reactant and product is at its lowest found, in a cell of its own with the whole layer.", "the_layer_alone_in_rev-vdW-DF2": {"copies_by_their_bonds": {"F to 1 Ir": 12}}, "search": "The learned potential PET-MAD began 18 scans and 40 guesses with the bonds half made, tried tops in 64 further arrangements of the spectators, and refined the lowest. DFT tried 1 of its lowest paths, and a lower one may exist. Moves between sites, of the spectators too, are taken to be faster than the step.", "known_errors": ["Against 15 barriers of small molecules on Ru, Rh, Ir and NiAl, derived from measurements (three are those of functionals that match molecular beams, one of them RPBE), the mean absolute error was 0.41 eV (46% of the mean size) in rev-vdW-DF2, 0.50 (55%) in r²SCAN+rVV10, 0.35 (39%) in optB88-vdW and 0.16 (18%) in RPBE. On average rev-vdW-DF2 put the 7 from the gas 0.56 eV (77%) too low, the 5 splittings on the surface 0.29 eV (31%) too low and the 3 recombinations 0.28 eV (22%) too high. In rev-vdW-DF2, 29 differences between them of over 0.2 eV (0.87 on average) were 58% off, and 86% had the right sign. So rev-vdW-DF2 missed our pass mark (0.2 eV and 25%, with differences under 50% off and 85% right in sign). RPBE met it. Trends between faces are barely tested. No measured case had a halogen, a precursor or a large ligand, or was on Mo or a silicide.", "That check is of clean faces. Among spectators only two values were checked, water's binding among O on Ru and CO's barrier to burning among O on Rh (with 0.44 of a layer, against the measured 0.5), and the mean absolute error was 0.18 eV (20% of the mean size) in rev-vdW-DF2, 0.33 (37%) in r²SCAN+rVV10, 0.18 (21%) in optB88-vdW and 0.27 (30%) in RPBE. These are too few for a pass.", "A lower arrangement may exist. A fragment that is no step's reactant has seldom had such a start.", "Of 161 random states and tops on covered faces, a search twice as long from another seed found one lower by over 0.1 eV for 29 (18%), by 1.12 eV at most, and only a higher one for 25. It found one for 1 of the 2 that had none.", "In 14 random cases with no spin in the narrower cells, VASP's r²SCAN+rVV10 gave the saddles' heights over their two ends within 0.008 eV of this program's on average (1.0% of their mean size), and 0.04 eV at worst."], "outcome": "The top is a saddle that was converged on DFT's forces, with a negative curvature along its mode. DFT relaxations from its two sides gave the structures before and after it. Those could stop at 0.05 eV/Å, so either may be a shelf and no true minimum.", "top_above_the_reactants_eV": {"covered": {"rev-vdW-DF2": 0.43, "r²SCAN+rVV10": 0.43, "optB88-vdW": 0.43, "RPBE": 0.58, "range": "0.15 eV, 32% of their mean size (0.00 eV without RPBE)"}, "clean": {"rev-vdW-DF2": 0.21, "r²SCAN+rVV10": 0.22, "optB88-vdW": 0.23, "RPBE": 0.28}}, "top_above_the_free_molecule_eV": {"covered": {"rev-vdW-DF2": -1.95, "r²SCAN+rVV10": -2.3, "optB88-vdW": -2.03, "RPBE": -0.55, "range": "1.75 eV, 102% of their mean size (0.35 eV without RPBE)", "signs": "agree"}, "clean": {"rev-vdW-DF2": -0.96, "r²SCAN+rVV10": -1.19, "optB88-vdW": -0.9, "RPBE": 0.13}}, "top_above_the_products_eV": {"covered": {"rev-vdW-DF2": 1.65, "r²SCAN+rVV10": 1.86, "optB88-vdW": 1.54, "RPBE": 1.19, "range": "0.67 eV, 43% of their mean size (0.32 eV without RPBE)"}, "clean": {"rev-vdW-DF2": 1.49, "r²SCAN+rVV10": 1.67, "optB88-vdW": 1.49, "RPBE": 1.35}}, "reaction_energy_eV": {"covered": {"rev-vdW-DF2": -1.22, "r²SCAN+rVV10": -1.44, "optB88-vdW": -1.11, "RPBE": -0.6, "range": "0.84 eV, 77% of their mean size (0.33 eV without RPBE)", "signs": "agree"}, "clean": {"rev-vdW-DF2": -1.28, "r²SCAN+rVV10": -1.45, "optB88-vdW": -1.26, "RPBE": -1.07}}, "rise_of_the_top_from_the_clean_face_eV": {"rev-vdW-DF2": -0.99, "r²SCAN+rVV10": -1.1, "optB88-vdW": -1.13, "RPBE": -0.68, "range": "0.45 eV, 46% of their mean size (0.14 eV without RPBE)", "signs": "agree"}, "rates": {"about": "By transition-state theory, at kT/h over the highest in free energy of the top and the two sides, with no tunnelling, diffusion or count of equivalent paths. Where two fragments meet, a constant is per site, and is to be multiplied by both coverages. The adsorbate's atoms vibrate harmonically on a rigid slab, with imaginary modes and those under 50 cm⁻¹ raised to that, which understates the entropy of what is loosely bound. They leave out the layer's own vibrations and the entropy of its arrangements.", "°C": [200, 300, 400], "forward": {"rev-vdW-DF2_zero_point_change_to_the_top_eV": -0.09, "rev-vdW-DF2_prefactor_over_the_top_at_300_°C_per_s": "1.1e+13", "log10_rate_constant_per_s": {"rev-vdW-DF2": [9.3, 10.0, 10.5], "r²SCAN+rVV10": [9.3, 10.0, 10.5], "optB88-vdW": [9.3, 10.0, 10.5], "RPBE": [7.6, 8.7, 9.4], "range": [1.7, 1.3, 1.1], "range_without_RPBE": [0.0, 0.0, 0.0]}}, "backward": {"rev-vdW-DF2_zero_point_change_to_the_top_eV": -0.04, "rev-vdW-DF2_prefactor_over_the_top_at_300_°C_per_s": "2.8e+14", "log10_rate_constant_per_s": {"rev-vdW-DF2": [-2.8, 0.3, 2.5], "r²SCAN+rVV10": [-5.1, -1.6, 0.9], "optB88-vdW": [-1.6, 1.3, 3.3], "RPBE": [2.1, 4.4, 6.0], "range": [7.2, 6.0, 5.1], "range_without_RPBE": [3.5, 2.9, 2.4]}}, "from_the_gas": {"about": "Of an ideal gas that is trapped at every collision, and then either leaves or takes this step, on 15 sites a nm². It assumes a free way to where the path begins, which may be a ready hole in the layer, so the real chance may be orders of magnitude lower.", "collisions_per_site_and_s_at_10_Pa": [6500.0, 5900.0, 5400.0], "log10_chance_per_collision_if_the_way_in_is_free": {"rev-vdW-DF2": [0.0, 0.0, 0.0], "r²SCAN+rVV10": [0.0, 0.0, 0.0], "optB88-vdW": [0.0, 0.0, 0.0], "RPBE": [0.0, 0.0, 0.0], "range": [0.0, 0.0, 0.0], "range_without_RPBE": [0.0, 0.0, 0.0]}}}, "in_rev-vdW-DF2": {"apart": {"CH3CH2I*": "I to 2 Ir", "C2H5*": "C to 1 Ir; H to 1 Ir", "I*": "I to 3 Ir"}, "along_the_path": {"before": {"eV_against_the_top_on_the_structures_mesh": -0.43, "parting_C5–I8_Å": 2.28, "bonded": "I to 2 Ir"}, "top": {"eV_against_the_top_on_the_structures_mesh": 0.0, "parting_C5–I8_Å": 3.17, "bonded": "I to 3 Ir"}, "after": {"eV_against_the_top_on_the_structures_mesh": -0.47, "parting_C5–I8_Å": 3.48, "bonded": "C to 1 Ir; I to 3 Ir"}}, "at_the_top": {"bonds_to_the_slab_Å": {"I8–Ir(s)": [2.69, 2.69, 2.81]}, "own_bonds_Å": {"C1–H2": 1.09, "C1–H3": 1.12, "C1–H4": 1.1, "C1–C5": 1.44, "C5–H6": 1.09, "C5–H7": 1.09}, "bader_charge_e": 0.83, "bader_charges_e": {"C1": -0.01, "H2": 0.04, "H3": 0.12, "H4": 0.14, "C5": -0.02, "H6": 0.16, "H7": 0.15, "I8": 0.26}, "work_function_eV": {"the_layer_alone": 8.29, "with_it": 6.1}, "wavenumbers_cm-1": "127i 54 77 82 99 118 127 148 186 385 720 775 1006 1095 1176 1266 1343 1389 1441 2801 2932 3009 3059 3133", "to_the_nearest_spectators_Å": ["H7–F(l) 2.08", "H6–F(l) 2.11", "H4–F(l) 2.20"], "structure_Å": "C1 0.00 0.00 4.32; H2 0.43 -0.63 5.11; H3 -0.81 0.63 4.76; H4 0.70 0.77 3.94; C5 -0.66 -0.70 3.25; H6 -0.98 -1.75 3.30; H7 -1.07 -0.10 2.43; I8 1.94 -2.17 2.19; Ir(s) 0.69 -3.00 -0.05; Ir(s) 3.41 -3.01 -0.06; Ir(s) 2.04 -0.67 -0.05; F(l) -2.01 1.68 1.92; F(l) -1.96 -3.01 1.92; F(l) 0.71 1.63 1.92"}}, "doubts": ["The barrier to getting through the layer from the gas has no estimate here, and may be what limits this step."], "run_times": ["a search for a fragment's layers with the learned potential PET-MAD (118 atoms): 2,085 s on 16 vCPUs (AMD EPYC).", "anneals by molecular dynamics, and relaxations with a learned potential, and not DFT (108 atoms): 127 s on one shared H100.", "relaxations with a learned potential, and not DFT (108 atoms): 1 s on one shared H100.", "rev-vdW-DF2 relaxation of a slab in our DFT code, 4 runs (108 atoms): 71 to 156 s each on 16 vCPUs (AMD EPYC).", "rev-vdW-DF2 single point on a slab in our DFT code, with a search for lower electronic states, 4 runs (108 to 116 atoms): 86 to 1,958 s each on 16 vCPUs (AMD EPYC, Intel Xeon).", "a search for a fragment's poses with the learned potential PET-MAD (104 atoms): 431 s on 16 vCPUs (AMD EPYC).", "a search for a step's saddles with the learned potential PET-MAD, 2 runs (104 to 116 atoms): 2,166 to 2,295 s each on 16 vCPUs (AMD EPYC).", "a search for a fragment's poses among spectators with the learned potential PET-MAD (116 atoms): 529 s on 16 vCPUs (AMD EPYC).", "rev-vdW-DF2 search for a saddle and its ends in our DFT code, with the learned potential PET-MAD choosing the steps (116 atoms): 3,341 s on 16 vCPUs (AMD EPYC).", "r²SCAN+rVV10 single point on a slab in our DFT code, with a search for lower electronic states, 2 runs (108 to 116 atoms): 452 to 534 s each on 16 vCPUs (Intel Xeon).", "optB88-vdW single point on a slab in our DFT code, with a search for lower electronic states, 2 runs (108 to 116 atoms): 103 to 116 s each on 16 vCPUs (AMD EPYC).", "RPBE single point on a slab in our DFT code, with a search for lower electronic states, 2 runs (108 to 116 atoms): 83 to 94 s each on 16 vCPUs (AMD EPYC, Intel Xeon).", "rev-vdW-DF2 force constants of an adsorbate by finite differences in our DFT code, 2 runs (116 atoms): 1,005 to 1,023 s each on 16 vCPUs (AMD EPYC, Intel Xeon)."]}